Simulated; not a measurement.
{"formula": "Na2YAcF8", "space_group": "I-4m2", "property": "spin–orbit splittings at the band edges", "method": {"name": "r²SCAN with spin–orbit coupling", "program": "dft", "known_error": "In our tests on 11 semiconductors with no atom heavier than tellurium, r²SCAN's split-off energies were typically 5% under the measured ones (in Carrier and Wei, arXiv:cond-mat/0403409), while its gaps are usually too narrow, and its spin splittings have had only one test against measurement (Sakano et al., arXiv:1205.3005)."}, "notes": ["The bands, and so the gap, were made self-consistent with spin–orbit coupling, with no atom moved.", "Coordinates of k are in the reciprocal axes of the conventional cell.", "The remaining notes are on the crystal's structure and ground state.", "The gap of a halide in r²SCAN is typically 25 to 35% too narrow, by our tests."], "structure": {"cell": {"a": 5.589, "c": 11.24}, "sites": [["Na", "2a", 0, 0, 0], ["Na", "2c", 0, 0.5, 0.25], ["Y", "2b", 0, 0, 0.5], ["Ac", "2d", 0, 0.5, 0.75], ["F", "16j", 0.2382, 0.2348, 0.6183]], "relaxed_in": "r²SCAN", "starting_structure": "a calculated one from the Alexandria database"}, "values": {"r²SCAN_gap_without_the_coupling_eV": 7.35, "r²SCAN_gap_with_the_coupling_eV": 7.26, "valence_top_at": "near k = (0.47, 0.47, 0)", "conduction_bottom_at": "Γ", "valence_spin_splitting_meV": 12, "valence_spin_splitting_coefficient_α_eV_Å": 0.12, "conduction_spin_splitting_meV": 0, "conduction_spin_splitting_coefficient_α_eV_Å": "under 0.05"}, "ground_state": {"method": "r²SCAN", "program": "dft", "energy_above_hull_meV_per_atom": 52, "magnetic_order": "none"}, "notes_on_the_results": {"notes": ["Without the coupling, neither edge is a threefold level that lies clear of the other bands, so no split-off energy is given.", "Spins at the valence edge: the band's two branches lie 12 meV apart. The edge lies 0.050 Å⁻¹ from the zone-boundary point k = (0.5, 0.5, 0), where time reversal makes them meet, and 3.3 meV higher than the band there. Near that point they part by 2αk, with a linear coefficient α of 0.12 eV Å along [1 1 0], 0.09 along [1 −1 0], and under 0.05 at right angles to both. The spins point towards the point or away from it, in a radial pattern, one way where k lies along [1 −1 0] and the other way where it lies across that. Their component along any one axis makes up at most 79% of their squared length, with each direction of k weighted by its splitting squared. The points that are equivalent to it, or nearly, have other axes, and over them all the share is 49%. Rashba's pattern makes up 0% of the spins' squared length, with the same weights.", "Spins at the conduction edge: the band's two branches lie within 1 meV of each other. Near Γ they have no splitting that is linear in k, or one with a coefficient under 0.05 eV Å."]}, "run_times": {"this_property": ["r²SCAN+SOC single point with band energies (12 atoms, 75 k-points, with a search for the band edges over many further k-points): 93 s on 16 vCPUs (Intel Xeon)."]}}